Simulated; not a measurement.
{"formula": "SrMg2ReN4", "space_group": "Pmn2_1", "property": "magnetic ordering temperature, exchange couplings and magnons", "method": {"name": "r²SCAN fit to collinear orders' energies, with a classical Monte Carlo", "program": "The DFT code and UppASD 6.0.2", "known_error": "On insulators in our tests, it came within a quarter of the measured ordering temperature for 8 of 17, and was mostly too high."}, "notes": ["These values belong to the calculated collinear order, which may well not be the real one, and another order would have others.", "The couplings are from the energies of collinear orders, with the relaxed crystal held. 21 runs were made, in cells of up to 32 atoms. The k-meshes have 36 to 72 points.", "The Curie–Weiss temperature is much rougher than an ordering temperature, and can have the wrong sign where couplings compete.", "A coupling's neighbours are the number of such pairs that an atom of its first site has, on average.", "With the same couplings, quantum spins S would have mean-field and Curie–Weiss temperatures (S + 1)/S times as large as these classical ones.", "The values leave out spin–orbit coupling.", "The remaining notes are on the crystal's structure and ground state.", "The magnetic orders were compared without spin–orbit coupling, which is strong on Re, and can change which is lowest.", "r²SCAN can choose the wrong magnetic order, or give one to a crystal that really has none."], "caution": "Some of these results are doubtful; see the notes after them.", "structure": {"cell": {"a": 7.465, "b": 5.711, "c": 5.504}, "sites": [["Sr", "2a", 0, 0.1881, 0], ["Mg", "4b", 0.247, 0.3232, 0.4857], ["Re", "2a", 0, 0.8019, 0.4757], ["N", "2a", 0, 0.1287, 0.5248], ["N", "2a", 0, 0.7629, 0.1401], ["N", "4b", 0.1986, 0.6605, 0.6145]], "relaxed_in": "r²SCAN", "starting_structure": "a calculated one from the Alexandria database"}, "values": {"neel_temperature_K": 21, "mean_field_temperature_K": 44, "curie_weiss_temperature_K": 3.6, "model_keeps_the_order": true, "magnon_bandwidth_meV": 31, "fastest_magnon_speed_km_per_s": 18, "mean_spins_with_what_they_induce_μB": {"Re": 1.0}, "chief_couplings": [{"pair": "Re–Re", "distance_Å": 5.16, "neighbours": 4, "spins": "half opposed", "J_meV": 2.26}, {"pair": "Re–Re", "distance_Å": 5.5, "neighbours": 2, "spins": "opposed", "J_meV": -4.33}, {"pair": "Re–Re", "distance_Å": 5.71, "neighbours": 2, "spins": "opposed", "J_meV": -0.89}, {"pair": "Re–Re", "distance_Å": 5.78, "neighbours": 4, "spins": "half opposed", "J_meV": 1.49}, {"pair": "Re–Re", "distance_Å": 7.47, "neighbours": 2, "spins": "opposed", "J_meV": -1.15}, {"pair": "Re–Re", "distance_Å": 7.93, "neighbours": 2, "spins": "parallel", "J_meV": -0.68}, {"pair": "Re–Re", "distance_Å": 9.28, "neighbours": 4, "spins": "parallel", "J_meV": -0.09}, {"pair": "Re–Re", "distance_Å": 9.4, "neighbours": 4, "spins": "parallel", "J_meV": 0.09}]}, "ground_state": {"method": "r²SCAN", "program": "dft", "energy_above_hull_meV_per_atom": 59, "magnetic_order": "antiferromagnetic"}, "notes_on_the_results": {"notes": ["They are fitted to E = −Σ J e·e over pairs of unit vectors, so a positive J favours parallel spins. There are 8 couplings, out to 9.4 Å, which take in those of longer bonds. The fit has no separate term for 3 bonds within that reach, the shortest at 7.93 Å, so their couplings are either missing or taken in by others. The fit misses the energies by 0.13 meV per spin, where those energies span 20 meV per spin. With only 7 of the couplings it misses by 0.23, so the others may be standing in for something else, and the results are rough.", "All of one atom's couplings add up to: Re +11.3 meV. In such a sum each counts as positive where it favours this order. In the model, parallel spins lie 5.2 meV per spin above this order, with the structure held.", "In the model this order is stable against every small turn, so no spiral, canting or other order lies lower.", "Couplings that oppose this order cancel 45% of those that favour it. The Monte Carlo's figure is sensitive to errors in that share.", "The magnons are from linear spin-wave theory without anisotropy. The lowest branch's long waves travel at up to 10 km/s. Another branch, with little or no gap, reaches 18 km/s, by the same theory in our own scripts. The second is taken as the magnons' speed.", "The remaining notes are on the crystal's structure and ground state.", "Calculated moments can open a gap as narrow as this crystal's in one that is really a metal, as r²SCAN's do in TaSe₂, though a real gap may also be wider."]}, "run_times": {"this_property": ["r²SCAN single point, 19 runs (32 atoms, spin-polarised): from 18 s (54 k-points) to 46 s (48 k-points) on 16 vCPUs, summing to 9.2 min.", "r²SCAN single point, 2 runs (16 atoms, 72 k-points, spin-polarised): 31 to 37 s each on 4 vCPUs (Intel Xeon).", "UppASD, classical Heisenberg Monte Carlo temperature scan with the model's ground state and spin waves (4 spins and 48 couplings per cell, supercells of some thousands of spins): 19 s on 16 vCPUs (AMD EPYC).", "Together these used 2.6 vCPU-hours."]}}